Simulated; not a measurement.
{"material": "A free film of antipolar orthorhombic (Pbca) ZrO2 with (100) faces, 6 layers of cations thick, at its crystal's own lattice, with 1 × (NH3 taken up) on each face of the cell", "series": ["A free film of antipolar orthorhombic (Pbca) ZrO2 with (100) faces, 6 layers of cations thick, at its crystal's own lattice, with both faces ended alike. What changes is the ending.", "A free film of ZrO2 with faces that come from the fluorite cube's {100}, 6 layers of cations thick, at its crystal's own lattice, with 1 × (NH3 taken up) on each face of the cell. What changes is the phase and its face.", "A free film of a compound in the phase antipolar orthorhombic (Pbca) with (100) faces, 6 layers of cations thick, at its crystal's own lattice, with 1 × (NH3 taken up) on each face of the cell. What changes is the compound.", "A free film of antipolar orthorhombic (Pbca) ZrO2 with (100) faces, 6 layers of cations thick, at its crystal's own lattice, with n × (NH3 taken up) on each face of the cell. What changes is the number n."], "method": "Plane-wave PAW DFT in VASP 6.6.1, with static nuclei and a 600 eV cutoff, on a neutral periodic film of Zr12O24H6N2 with 14 Å of vacuum and a dipole correction. It was cut from the crystal's r²SCAN+rVV10 structure (indexed on a cell of 10.068, 5.263 and 5.085 Å at 90.0°, 90.0° and 90.0°), with a face of 5.085 × 5.263 Å at 90.0°. Energies are on a 2×2 k-mesh that is shifted off Γ. Levels are on a 2×2 one with Γ, which can miss a band's edge, and so are HSE06's energies, as differences from r²SCAN+rVV10's. One-shot HSE06 is HSE06's energy and levels on r²SCAN+rVV10's orbitals, without self-consistency. There is no vibrational energy, substrate or electrode. The learned potential PET-MAD, with an electrostatic term of ours, relaxed 483 arrangements of a face on 1 cut of the crystal, with the inside held, and then 32 whole films. It also relaxed 1 start made from the forms that like films take at another thickness or strain, in a smaller cell or in a like compound. With steps from PET-MAD, r²SCAN+rVV10 relaxed 2 structures, and this is the lowest that keeps the phase. The others ended +0.13 eV from it. No larger cell was searched, and no other phase unless this film or a like one fell into it. Every atom was free, with no symmetry. The other functionals' values are single points on that structure and on its crystal's. By our own marks, a film keeps its phase if at most a twentieth of its middle layers' bonds break, as few are new, and as vectors they lie within 0.35 Å of the crystal's on average. A bond that moves by over 1.2 Å counts as broken.", "known_errors": ["r²SCAN+rVV10's adsorption energies of water, with no vibrations, against 10 heats measured on oxides' powders: 39% off on average (our mark is 25%), and 10 are too large in size; the changes between them are 59% off (mark 50%), and 26 of 33 go the right way. This missed our marks.", "r²SCAN+rVV10's adsorption energies of water and ammonia, with no vibrations, against 6 from thermal desorption off single faces of TiO2 and MgO: 24% off on average (our mark is 25%), and 5 are too large in size; the changes between them are 40% off (mark 50%), and 6 of 6 go the right way. This met our marks.", "r²SCAN+rVV10's surface energies with water, against 7 measured on powders: 62% off on average (our mark is 25%), and 0 are too large in size; the changes between them are 92% off (mark 50%), and 13 of 17 go the right way. This missed our marks.", "The crystals' ionisation energies in HSE06, one-shot or self-consistent, against 9 from photoemission on oxides and GaN: 7% off on average (our mark is 10%), and 3 are too large in size; the changes between them are 71% off (mark 50%), and 24 of 27 go the right way. This missed our marks.", "A search with twice the effort, from another seed, found a lower form, by over 0.02 J/m², in 3 of 34 films with an ending or moved ions that keep their phase. The largest gain was 0.09 J/m², or 8% of their mean surface energy.", "The records give the forms so found, but a film with no such start may have missed as much.", "With hydrogen on the faces, the levels depend on which of several nearly tied arrangements is lowest. In 33 of our first 94 watered films with several forms, those within 0.1 eV of each other differed by over 0.5 eV in the vacuum's step, and by up to 1.9 eV, or 30% of an ionisation energy.", "In PBEsol, Quantum ESPRESSO's energies for each area differ from VASP's by 1.1% on average, in 82 of our bare films.", "On average over the 319 of our bare ZrO2 films that had both, one-shot HSE06 differs from self-consistent HSE06 by 0.2% in the energy for each area, +0.05 eV (+0.6%) in the ionisation energy and +0.12 eV (+2.4%) in the gap."], "doubts": ["Some of these results are doubtful; see the notes after them."], "thickness_at_the_crystal's_density_nm": 1.51, "r²SCAN+rVV10_phase": "Of the 40 bonds that its middle has as cut, it has broken 0, and it has made 0 new. As vectors they lie 0.02 Å from the crystal's. The coordination there is 6.9. So it keeps its phase.", "energies": {"about": "The film's energy over that of its crystal and the gases, for the area of its two faces, so it's their mean. The cell takes up 2 NH3, as free molecules at 0 K.", "surface_energy_J_per_m2": {"r²SCAN+rVV10": 1.167, "r²SCAN": 1.028, "PBEsol": 0.875, "LDA": 0.88, "one-shot HSE06": 0.986, "HSE06": 0.981, "spread_as_percent_of_the_main_value": 25}, "the_compound's_usual_phase": "monoclinic (P2₁/c)", "the_film's_energy_over_that_phase's_crystal_and_the_gases_meV_per_cation": {"r²SCAN+rVV10": 345.9, "r²SCAN": 326.0, "PBEsol": 284.7, "LDA": 271.5, "one-shot HSE06": 329.1, "HSE06": 328.2}, "its_own_crystal's_part_of_that_meV_per_cation": {"r²SCAN+rVV10": 21.0, "r²SCAN": 39.8, "PBEsol": 41.0, "LDA": 26.4, "one-shot HSE06": 54.5, "HSE06": 55.1}, "coverage": "3.74 × (NH3 taken up) per nm²", "energy_of_the_change_from_the_bare_film_eV": {"for": "each (NH3 taken up)", "r²SCAN+rVV10": -1.588, "r²SCAN": -1.42, "PBEsol": -1.421, "LDA": -1.785, "one-shot HSE06": -1.284, "HSE06": -1.288, "methods_agree_on_the_sign": "yes"}}, "r²SCAN+rVV10_stress": {"about": "The film's stress beyond its crystal's, as the mean of its two faces. It's positive where a face would shrink, and x is along the cell's first axis.", "surface_stress_N_per_m": {"xx": -2.27, "yy": 0.32, "xy": 0.52}}, "levels_eV": {"the_top's_vacuum_over_the_bottom's": {"r²SCAN+rVV10": 0.01, "r²SCAN": 0.01, "PBEsol": 0.01, "LDA": 0.01, "HSE06": 0.01}, "about_the_edges": "Against the vacuum beside each face. The film's own edges are its last filled and first empty levels, wherever in the film they lie. The crystal's edges are those of the bulk, placed by the mean potential at the middle layers' cations, so they leave out surface states and confinement.", "the_film's_own_edges": {"r²SCAN+rVV10": {"top": {"ionisation_energy": 5.49, "electron_affinity": 1.31}, "bottom": {"ionisation_energy": 5.48, "electron_affinity": 1.31}, "gap": 4.18}, "one-shot HSE06": {"top": {"ionisation_energy": 6.23, "electron_affinity": 0.85}, "bottom": {"ionisation_energy": 6.23, "electron_affinity": 0.84}, "gap": 5.38}, "HSE06": {"top": {"ionisation_energy": 6.18, "electron_affinity": 0.91}, "bottom": {"ionisation_energy": 6.17, "electron_affinity": 0.9}, "gap": 5.27}}, "the_crystal's_edges": {"r²SCAN+rVV10": {"top": {"ionisation_energy": 5.77, "electron_affinity": 1.42}, "bottom": {"ionisation_energy": 5.77, "electron_affinity": 1.41}, "gap": 4.35}, "one-shot HSE06": {"top": {"ionisation_energy": 6.53, "electron_affinity": 0.95}, "bottom": {"ionisation_energy": 6.52, "electron_affinity": 0.94}, "gap": 5.57}, "HSE06": {"top": {"ionisation_energy": 6.5, "electron_affinity": 1.02}, "bottom": {"ionisation_energy": 6.49, "electron_affinity": 1.01}, "gap": 5.48}}, "change_in_the_crystal's_ionisation_energy_from_the_bare_film_as_the_faces'_mean": {"r²SCAN+rVV10": -2.0, "one-shot HSE06": -2.0, "HSE06": -2.03, "methods_agree_on_the_sign": "yes"}}, "r²SCAN+rVV10_structure": {"about": "Coordinations are Hoppe's effective ones, with their weighted bond lengths. An anion's charge is Bader's, with its hydrogens'. A face's anions are those down to 1.2 Å under its outer layer of cations.", "space_group_within_0.05_A": "P-1", "its_cut_leaves_two_like_faces": true, "the_crystal": {"coordination": 6.8, "bond_A": 2.151, "bader_charge_e": 2.68, "anions": ["8 O on 3 cations at 2.12 Å, -1.33 e", "8 O on 4 cations at 2.19 Å, -1.35 e"]}, "layers_of_cations_from_the_top": {"coordination": [6.0, 6.8, 6.9, 6.9, 6.8, 6.0], "bond_A": [2.121, 2.147, 2.153, 2.152, 2.147, 2.121], "bader_charge_e": [2.6, 2.67, 2.68, 2.68, 2.67, 2.6]}, "spacings_between_them_A": [2.283, 2.714, 2.32, 2.713, 2.282], "their_changes_from_the_crystal's_percent": [-1.8, 0.2, -0.2, 0.1, -1.8], "each_face's_anions_and_any_foreign_ones_inside": {"top": ["1 NH3 on 1 cation at 2.35 Å, +0.06 e", "2 O on 2 cations at 2.01 Å, -1.27 e", "2 O on 4 cations at 2.23 Å, -1.37 e"], "bottom": ["1 NH3 on 1 cation at 2.35 Å, +0.06 e", "2 O on 2 cations at 2.01 Å, -1.27 e", "2 O on 4 cations at 2.23 Å, -1.37 e"]}, "cell_A": [[5.085, 0.0, 0.0], [0.0, 5.263, 0.0], [0.0, 0.0, 32.0]], "fractional_positions": {"H": "0.2334 0.5890 0.7806; 0.9385 0.5800 0.7598; 0.1251 0.8429 0.7533; 0.8746 0.1568 0.2467; 0.0608 0.4196 0.2400; 0.7653 0.4102 0.2194", "N": "0.1253 0.6473 0.7558; 0.8742 0.3523 0.2441", "O": "0.5923 0.3327 0.7247; 0.0880 0.1396 0.7234; 0.5027 0.7673 0.6670; 0.0032 0.7298 0.6652; 0.9979 0.2555 0.6479; 0.4973 0.2472 0.6473; 0.8714 0.8772 0.5915; 0.3738 0.6273 0.5913; 0.8694 0.3779 0.5656; 0.3683 0.1236 0.5656; 0.0020 0.7616 0.5072; 0.5021 0.7386 0.5072; 0.4986 0.2616 0.4927; 0.9987 0.2386 0.4927; 0.6325 0.8767 0.4343; 0.1314 0.6222 0.4343; 0.6270 0.3729 0.4086; 0.1294 0.1230 0.4084; 0.5034 0.7530 0.3527; 0.0027 0.7447 0.3521; 0.9975 0.2704 0.3347; 0.4980 0.2329 0.3330; 0.9127 0.8605 0.2766; 0.4083 0.6676 0.2754", "Zr": "0.2587 0.4367 0.6947; 0.7600 0.0607 0.6901; 0.2498 0.9571 0.6212; 0.7488 0.5420 0.6209; 0.2468 0.4635 0.5362; 0.7464 0.0365 0.5362; 0.2543 0.9637 0.4637; 0.7539 0.5366 0.4637; 0.2519 0.4582 0.3791; 0.7509 0.0431 0.3788; 0.2407 0.9396 0.3100; 0.7419 0.5636 0.3053"}}, "notes_on_the_results": {"doubts": ["The bare film that its change counts from is only metastable, 0.33 J/m² over one that has left the phase, in r²SCAN+rVV10."]}, "run_times": ["a crystal's r²SCAN+rVV10 relaxation in VASP, with steps from PET-MAD, 2 runs (12 to 24 atoms): 274 to 554 s each on 16 vCPUs (AMD EPYC).", "a search of the faces with the learned potential PET-MAD, 5 runs (36 to 44 atoms): 184 to 404 s each on 16 vCPUs (AMD EPYC, Intel Xeon).", "a film's r²SCAN+rVV10 relaxation in VASP, with steps from PET-MAD, 6 runs (36 to 44 atoms): 351 to 1,278 s each on 16 vCPUs (AMD EPYC, Intel Xeon).", "relaxations with the learned potential PET-MAD, 8 runs (36 to 44 atoms): 46 to 71 s each on 8 vCPUs (AMD EPYC, Intel Xeon).", "a film's single points in VASP, in r²SCAN+rVV10, r²SCAN, PBEsol and the LDA, with Bader's charges by critic2, 2 runs (36 to 44 atoms): 678 to 702 s each on 16 vCPUs (AMD EPYC).", "a film's one-shot HSE06 single point in VASP, after one in r²SCAN+rVV10, 2 runs (36 to 44 atoms): 485 to 505 s each on 16 vCPUs (AMD EPYC, Intel Xeon).", "a film's HSE06 single point in VASP, after one in r²SCAN+rVV10, 2 runs (36 to 44 atoms): 2,006 to 3,599 s each on 32 vCPUs (AMD EPYC, Intel Xeon).", "a crystal's single points in VASP, in r²SCAN+rVV10, r²SCAN, PBEsol and the LDA, with Bader's charges by critic2 (24 atoms): 333 s on 8 vCPUs (AMD EPYC).", "a crystal's one-shot HSE06 single point in VASP, after one in r²SCAN+rVV10, 2 runs (24 atoms): 216 to 330 s each on 16 vCPUs (AMD EPYC).", "a crystal's HSE06 single point in VASP, after one in r²SCAN+rVV10, 3 runs (12 to 24 atoms): 1,148 to 4,087 s each on 32 vCPUs (AMD EPYC).", "a crystal's single points in VASP, in r²SCAN+rVV10, r²SCAN, PBEsol and the LDA, with Bader's charges by critic2, 2 runs (12 to 24 atoms): 179 to 523 s each on 16 vCPUs (AMD EPYC).", "a crystal's one-shot HSE06 single point in VASP, after one in r²SCAN+rVV10 (12 atoms): 197 s on 8 vCPUs (AMD EPYC).", "a molecule's r²SCAN+rVV10 relaxation in VASP, and its single points in the other functionals (4 atoms): 344 s on 16 vCPUs (Intel Xeon)."]}